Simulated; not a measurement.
{"formula": "CuGaTe2", "space_group": "R3m", "property": "relaxed structure and formation energy", "method": {"name": "r²SCAN+rVV10", "program": "dft", "known_error": "On compounds with a large volume per atom in our tests, it missed measured formation enthalpies by 0.06 eV per atom and volumes by 1.7% on average. Its competing phases and elements may have used any of our builds. Put on one zero, their energies agreed within 0.13 meV per atom in nine of ten, but about one magnetic run in fifty ended in another state."}, "notes": ["A learned potential took the relaxation's first steps, and DFT finished it. No distortion of lower symmetry was looked for, except any that an order of spins or orbitals brings, so the crystal may be unstable against one.", "The values with spin–orbit coupling rest on a further run, with no atom moved. All the others leave it out.", "The hull is built from a list of measured and predicted phases of these elements, in the same method. Most of those were relaxed by a learned potential and then loosely by DFT, which in a few left the potential's cell as it was.", "In our tests the cohesive energies of 22 transition metals missed by 0.4 eV per atom on average, and a compound carries its elements' errors in proportion.", "The states at the Fermi level are averaged over about 0.1 eV.", "A label such as Te1 counts that element's sites, in the structure's order.", "The formation energy is relative to fcc Cu, α-Ga and trigonal Te.", "The relaxed crystal is itself among the listed phases, one from the Materials Project.", "r²SCAN+rVV10 puts Cu's and Ag's filled d levels too high, so such a compound's gap is typically 0.6 to 1.1 eV too narrow, and can close."], "structure": {"cell": {"a": 4.258, "c": 20.685}, "sites": [["Cu", "3a", 0, 0, 0], ["Ga", "3a", 0, 0, 0.4849], ["Te", "3a", 0, 0, 0.3617], ["Te", "3a", 0, 0, 0.8743]], "relaxed_in": "r²SCAN+rVV10", "before_relaxation": {"source": "a calculated one from the Materials Project", "space_group": "R3m", "cell": {"a": 4.326, "c": 21.027}, "sites": [["Cu", "3a", 0, 0, 0], ["Ga", "3a", 0, 0, 0.4871], ["Te", "3a", 0, 0, 0.3633], ["Te", "3a", 0, 0, 0.8758]]}}, "values": {"formation_energy_eV_per_atom": -0.259, "energy_above_hull_meV_per_atom": 61, "cohesive_energy_eV_per_atom": 3.3, "band_gap_eV": 0.0, "states_at_fermi_level_per_eV_per_atom": 0.14, "unenhanced_sommerfeld_coefficient_mJ_per_K2_per_mol_of_atoms": 0.33, "density_g_per_cm3": 5.96, "volume_Å3_per_atom": 27.07, "magnetic_order": "none", "formation_energy_with_spin_orbit_eV_per_atom": -0.252, "band_gap_with_spin_orbit_eV": 0.0, "states_at_fermi_level_with_spin_orbit_per_eV_per_atom": 0.15, "dimensions_of_bonding": 3, "is_polar": true, "nearest_neighbours_Å": {"Cu–Te": 2.53, "Ga–Te": 2.55}, "neighbours": {"Cu": "4 Te (3 at 2.53 and 1 at 2.60 Å) [CuTe₄ tetrahedron, angles 103 to 115°]", "Ga": "4 Te (1 at 2.55 and 3 at 2.72 Å) [GaTe₄ tetrahedron, angles 103 to 115°]", "Te1": "3 Cu at 2.53 Å and 1 Ga at 2.55 Å", "Te2": "1 Cu at 2.60 Å and 3 Ga at 2.72 Å"}, "shortest_distances_of_other_pairs_Å": {"Cu–Ga": 3.98}, "lowest_mixture_of_other_formulas": [{"formula": "CuGa5Te8", "space_group": "C2", "share_of_atoms": 0.5, "formation_energy_eV_per_atom": -0.369, "structure_is_by_analogy": true}, {"formula": "Cu2GaTe3", "space_group": "Cc", "share_of_atoms": 0.429, "formation_energy_eV_per_atom": -0.239, "structure_is_from": "Alexandria"}, {"formula": "Cu", "share_of_atoms": 0.071}], "energy_above_that_mixture_meV_per_atom": 28}, "measured": ["Measured on CuGaTe2 (chalcopyrite, I-42d): band gap 1.18 eV.", "Measured on CuGaTe2 (chalcopyrite, I-42d): band gap 1.23 eV.", "Measured on CuGaTe2 (I-42d): band gap 1.24 eV (at about 300 K).", "Measured on CuGaTe2 (I-42d): cohesive energy 3.239 eV per atom (heat of atomization).", "Measured on CuGaTe2 (chalcopyrite, I-42d): density 5.99 g/cm³.", "Measured on CuGaTe2 (I-42d): formation enthalpy -168.2 kJ/mol."], "notes_on_the_results": {"notes": ["Through its 4 Te, Cu shares corners with 6 Cu (Cu–Te–Cu 115°) and 6 Ga. Through its 4 Te, Ga shares corners with 6 Cu and 6 Ga (Ga–Te–Ga 103°).", "The crystal lies 61 meV per atom above another structure of this formula, a measured one (COD 1542204) in space group I-42d. That structure has a formation energy of −0.320 eV per atom and 26.9 Å³ per atom, and is listed with 8 atoms in its primitive cell. On its own mesh of k-points, that structure's gap is 0.8 eV in r²SCAN+rVV10 (a full calculation, which looks between those k-points, may find it up to 1 eV narrower, or closed).", "No lower state came from starting with parallel spins.", "It has no gap, as the valence and conduction bands overlap, by at least 0.36 eV.", "With spin–orbit coupling it has no gap, as the valence and conduction bands overlap by at least 0.30 eV. Without it there is none, as they overlap by at least 0.36 eV. The two overlaps come from different k-points, so a change in them needn't all be the coupling's."]}, "run_times": {"relaxation_and_ground_state": ["The learned potential PET-MAD, first guess at the structure, which DFT may not use (4 atoms): 15 s on 4 vCPUs (AMD EPYC).", "r²SCAN+rVV10 single point, 4 runs (4 atoms): from 9 s (320 k-points, light settings) to 13 s (320 k-points, spin-polarised, light settings) on 4 vCPUs (AMD EPYC), summing to 46 s.", "r²SCAN+rVV10 relaxation (4 atoms, 392 k-points, 6 steps): 23 s on 4 vCPUs (AMD EPYC).", "r²SCAN+rVV10 relaxation (4 atoms, 2,048 k-points, 7 steps): 21 s on 16 vCPUs (AMD EPYC).", "r²SCAN+rVV10 single point with band energies, 2 runs (4 atoms, 500 k-points): 11 s (bands at 8 k-points) and 18 s (bands at 213 k-points) on 4 vCPUs (AMD EPYC).", "r²SCAN+rVV10 single point with band energies (4 atoms, 500 k-points, bands at 663 k-points): 19 s on 16 vCPUs (Intel Xeon).", "r²SCAN+rVV10 single point with density of states (4 atoms, 1,372 k-points): 32 s on 4 vCPUs (AMD EPYC).", "r²SCAN+rVV10+SOC single point with density of states (4 atoms, 1,372 k-points): 18 s on 16 vCPUs (AMD EPYC).", "r²SCAN+rVV10+SOC single point with band energies (4 atoms, 1,372 k-points, bands at 10 k-points): 24 s on 16 vCPUs (AMD EPYC).", "Together these used 32 vCPU-minutes."]}}